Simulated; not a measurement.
{"property": "core-level binding energies and their shifts (XPS)", "surface": "dried amorphous SiO₂, with strained, exposed Si and 1.4 free OH per nm²", "species": "RuO4 (ruthenium tetroxide), adsorbed whole. 1 of its O is bonded to 1 Si of the surface; its Ru is bonded to 1 O of the surface.", "structure_from": "r²SCAN+rVV10 in our DFT code relaxed it, after a search with a learned potential. It's the lowest structure found in which the adsorbate stays whole, and its reactions, which may lead lower, weren't searched for.", "series": ["Core levels after adsorption of compounds of Ru on dried amorphous SiO₂, with strained, exposed Si and 1.4 free OH per nm², changing the ligands", "Core levels after adsorption of RuO4 on amorphous SiO₂, changing how the surface is ended"], "slab": "The slab was cut from a glass that the learned potential PET-MAD-S 1.6 quenched from the melt, and that r²SCAN+rVV10 relaxed to zero stress. Its lower part is held, and the cut bonds there are capped with H or OH. That potential chose which silanols to condense, and annealed the top, and r²SCAN+rVV10 then chose among several forms. Here its cell has 62 O, 29 Si, 8 H and Ru in all, on 1.45 nm², which makes 0.69 of the added species per nm². This is one patch of 1.5 nm² of one glass, whose sites differ from each other and from other patches'. It has strained small rings, and hollows about 5 Å deep. Its two silanols are a vicinal pair, with no hydrogen bond. One top Si is strongly flattened, and may be unusually reactive. The clean face is metastable, as a rearranged form of a slab of 95 atoms lies about 2.4 eV lower in r²SCAN+rVV10.", "definition": "A binding energy is the energy that takes one electron out of that atom's core shell, with the other electrons relaxed and the nuclei held, as in the main line of an X-ray photoelectron spectrum (XPS). It counts from the clean face's vacuum level, with the substrate's own lines held where they are on the clean face, as spectra are aligned in practice. A measured spectrum counts from the sample's Fermi level, and so lies several eV lower, so it's the distances between the lines here, the substrate's included, that compare with one. A shift is this line less the other, so that a positive one is a higher binding energy. Its initial-state part is the change in the depth of the shell's Kohn–Sham level without a hole, and its final-state part is the rest, which is negative where the hole is better screened. Satellites, multiplets and vibrations are left out.", "method": "Plane-wave PAW DFT in VASP 6.6.1, in r²SCAN, HSE06 and PBEsol, all on that one structure, with a cutoff of 450 eV, real-space projectors, Gaussian smearing of 0.05 eV, the Γ point, and the Coulomb kernel cut off across the vacuum. The PAW files are O, Si_GW, H and Ru. Each energy is the difference of two self-consistent total energies, with and without the hole (ΔSCF). The hole is spherical and has no spin, and the rest of the core is frozen. The runs have no spin. The electron leaves the slab. Our own classical correction turns the thin slab, with a hole in every cell, into a thick solid with one hole. It treats the hole as a charge in a layered dielectric (after Komsa and Pasquarello, Phys. Rev. Lett. 110, 095505, 2013), whose permittivity is the slab's own answer to a field in r²SCAN. With a hole the bands' fillings are held, with few or no empty bands, so VASP's warnings of too few bands and of their order are expected. The energy is minimised until a step gains under 3 meV, or for at most 16 steps (twice, if those still gain over 30), in PBEsol from the ground state's orbitals, and then in each other functional from the last one's. That aims at the state which grows out of the ground state, though where the hole pulls an empty level down, electrons can drift into it. Charges are Bader's, from critic2, and count the hole's own. They're only a rough guide to a shift, since a hole makes its atom's basin swell, and the border between two atoms of one element moves easily. So a species' gain of Bader electrons overstates what the hole draws from the slab, most of all where its atom is bonded to the surface. A bond here is a distance within about 0.4 Å of the sum of two covalent radii.", "scale": "The calculation gives only differences, so each functional is made to match one measured line of each element, which no shift depends on: Ru 3d5/2 at 280 eV from the Fermi level in ruthenium (as given by the X-Ray Data Booklet), with HSE06 made to match r²SCAN on RuCp2 gas instead; O 1s at 539.9 eV in H2O gas (as given by Ozaki et al., 2016); Si 2p3/2 at 107.1 eV in SiH4 gas (our estimate from the 107.3 eV that Ozaki et al., 2016 give for Si 2p, which we take for the doublet's centre). ", "known_errors": "Our lab check was on OH, water and small molecules on oxides, half of them on TiO₂. r²SCAN missed 14 measured shifts between two lines of one element in one sample by 0.30 eV on average, or 11% of their mean size (HSE06 by 0.31 eV and PBEsol by 0.29 eV), and by 1.1 at most, and had the right sign in 14 of the 14 of 0.2 eV or more. It missed 4 distances between lines of unlike elements by 0.34 eV on average, or 0.16% (HSE06 by 0.26 eV and PBEsol by 0.53 eV), and by 0.5 at most. That met our own marks. It had no case like this one, with such a species on this sort of substrate, so these values' errors may be larger. A transition metal's own line in a compound is less sure: r²SCAN missed 6 measured shifts of Ti, Cr, Fe and Co between gases by 0.45 eV on average, or 18% (HSE06 by 0.30 eV). The scale of Ru is set in a metallic crystal, and carries over to other materials less well. On such scales r²SCAN's binding energies of gases were off from measurements by -0.1 to +0.1 eV for Sn, -1.2 to -0.3 eV for Ti, -1.1 to -0.3 eV for Cr, +0.3 to +0.4 eV for Fe and +0.2 to +0.9 eV for Co (at most 0.3%), and no other element was tested. A distance between such a line and another element's has that error too, and shifts between like compounds should be surer. On the molecules by which we chose the PAW files, r²SCAN's shifts differed on average from those of all-electron PySCF, whose whole core relaxes, by 0.34 eV for Ru (5%; 3 molecules; 0.07 eV in the final-state part alone), 0.03 eV for O (2%; 8 molecules; 0.05 eV in the final-state part alone) and 0.18 eV for Si (7%; 6 molecules; 0.11 eV in the final-state part alone). In tests on a few insulators and semiconductors, a line moved by 0.03 eV on average and 0.16 at most with the holes twice as far apart, at the same coverage (21 holes, in PBEsol); by 0.03 eV on average and 0.10 at most with a thicker slab (9 holes, in PBEsol); by 0.01 eV on average and 0.08 at most with a finer k-mesh (15 holes, in PBEsol); by 0.03 eV on average and 0.13 at most with a cutoff of 600 eV and exact projectors (9 holes, in r²SCAN). Between our thin slabs of one compound, the distance of the substrate's own lines from each other varies by up to about 0.4 eV (0.7 in SrTiO₃). No shift of a surface species from a free molecule was checked against measurements, and such a one also has the error of the face's vacuum level. The lines are for this coverage, and include the field of the species in the other cells. In three PBEsol tests outside metals, a quarter of the coverage moved a line by 0.14 to 0.37 eV, or 14 to 27% of the species' change to the vacuum level. A line also depends on its structure: bonds 0.02 Å shorter moved one molecule's Hf 4f by 0.22 eV.", "substrate": {"about": "Its own lines are of a hole on one atom near the clean slab's middle, which is only 5 Å under its outermost atoms, moved by their initial-state shifts to the mean of that element's atoms there.", "binding_energy_eV": {"Si 2p3/2": {"r²SCAN": 108.81, "HSE06": 108.85, "PBEsol": 108.57}, "O 1s": {"r²SCAN": 538.17, "HSE06": 538.16, "PBEsol": 538.18}}, "standard_deviation_of_those_atoms'_levels_in_r²SCAN_eV": {"Si": 0.18, "O": 0.16}, "electronic_permittivity_in_the_slab's_middle_in_r²SCAN": 2.3, "change_of_the_vacuum_level_from_the_clean_face's_in_r²SCAN_eV": -0.39}, "lines": [{"line": "Ru 3d5/2", "atom": "Ru1", "which_is": "Ru in RuO4, bonded to 4 O, and to O of the surface", "atoms_like_it_with_itself": 1, "bond_lengths_ang": {"O": [1.67, 1.68, 1.68, 1.8], "surface O": [2.29]}, "height_over_the_clean_face's_outermost_heavy_atom_ang": 0.4, "binding_energy_eV": {"r²SCAN": null, "HSE06": null, "PBEsol": null}}, {"line": "O 1s", "atom": "O2", "which_is": "O in RuO4, bonded to Ru, and to Si of the surface", "atoms_like_it_with_itself": 1, "bond_lengths_ang": {"Ru": [1.8], "surface Si": [1.75]}, "height_over_the_clean_face's_outermost_heavy_atom_ang": 0.2, "rerun": "So r²SCAN and HSE06 were run again from r²SCAN's own ground state, which stops sooner, with less of that transfer, and those are the values here. Where a transfer is real, the first value may be the better one. PBEsol's correction for the images takes the new dipole too. At first r²SCAN gave 538.28 eV.", "doubt": "Its energy was slow to settle, probably as electrons drifted into a level that the hole pulls down. So every functional's value may include some or all of that transfer, and a measured line may be split, or lie higher. ", "binding_energy_eV": {"r²SCAN": 538.53, "HSE06": 538.66, "PBEsol": 538.54}, "shifts": [{"from": "the substrate's own line", "eV": {"r²SCAN": 0.36, "HSE06": 0.5, "PBEsol": 0.36}, "initial-state_part_in_r²SCAN_eV": 2.07, "final-state_part_in_r²SCAN_eV": -1.71}, {"from": "free RuO4's O bonded to Ru", "eV": {"r²SCAN": -0.79, "HSE06": -0.72, "PBEsol": -0.88}, "initial-state_part_in_r²SCAN_eV": 0.3, "final-state_part_in_r²SCAN_eV": -1.09}], "in_r²SCAN": {"bader_charge_without_and_with_the_hole_e": [-0.97, -0.66], "species'_gain_of_bader_electrons_with_the_hole": 0.42, "correction_for_the_hole's_images_already_included_eV": 2.23}}, {"line": "O 1s", "atom": "O3", "which_is": "O in RuO4, bonded to Ru", "atoms_like_it_with_itself": 3, "bond_lengths_ang": {"Ru": [1.68]}, "height_over_the_clean_face's_outermost_heavy_atom_ang": 0.1, "binding_energy_eV": {"r²SCAN": null, "HSE06": null, "PBEsol": null}, "in_r²SCAN": {"range_of_the_like_atoms'_initial-state_shifts_from_this_one_eV": [-0.08, 0.07]}}, {"line": "O 1s", "atom": "O4", "which_is": "surface O bonded to 2 Si, and to Ru of the species", "atoms_like_it_with_itself": 1, "bond_lengths_ang": {"Si": [1.67, 1.94], "species Ru": [2.29]}, "height_over_the_clean_face's_outermost_heavy_atom_ang": -1.8, "binding_energy_eV": {"r²SCAN": 537.45, "HSE06": 537.49, "PBEsol": 537.54}, "shifts": [{"from": "the substrate's own line", "eV": {"r²SCAN": -0.72, "HSE06": -0.67, "PBEsol": -0.64}, "initial-state_part_in_r²SCAN_eV": 0.26, "final-state_part_in_r²SCAN_eV": -0.98}], "in_r²SCAN": {"bader_charge_without_and_with_the_hole_e": [-1.48, -0.9], "correction_for_the_hole's_images_already_included_eV": 2.17}}, {"line": "Si 2p3/2", "atom": "Si5", "which_is": "surface Si bonded to 4 O, and to O of the species", "atoms_like_it_with_itself": 1, "bond_lengths_ang": {"O": [1.66, 1.69, 1.7, 1.94], "species O": [1.75]}, "height_over_the_clean_face's_outermost_heavy_atom_ang": -1.4, "binding_energy_eV": {"r²SCAN": 109.41, "HSE06": 109.51, "PBEsol": 109.13}, "shifts": [{"from": "the substrate's own line", "eV": {"r²SCAN": 0.6, "HSE06": 0.66, "PBEsol": 0.56}, "initial-state_part_in_r²SCAN_eV": 0.92, "final-state_part_in_r²SCAN_eV": -0.32}], "in_r²SCAN": {"bader_charge_without_and_with_the_hole_e": [3.22, 3.35], "correction_for_the_hole's_images_already_included_eV": 2.18}}], "agreement_of_the_functionals": {"shifts_whose_sign_they_agree_on": 4, "shifts_whose_sign_they_disagree_on": 0, "their_mean_span": "0.12 eV, or 19% of the shifts' mean size"}, "clean_face's_top_atoms'_binding_energies_in_r²SCAN_eV": ["O bonded to H and Si, 0.3 Å deep: 538.64", "Si bonded to 4 O, 1.1 Å deep: 109.34", "O bonded to 2 Si, 1.6 Å deep: 537.91"], "structure": {"about": "In Å, with z along the outward normal. The atoms with lines are numbered, and the rest of the species and the slab's nearest atoms follow.", "cell_ang": [[12.048, 0.0, 0.0], [-0.184, 12.041, 0.0], [0.0, 0.0, 23.0]], "atoms": ["Ru1 0.00 0.00 0.00", "O2 -0.74 1.62 -0.28", "O3 1.64 -0.10 -0.34", "O4 -0.19 0.41 -2.24", "Si5 -1.33 1.94 -1.89", "O -0.11 0.03 1.67", "O -0.82 -1.37 -0.48", "O -0.31 2.73 -2.92", "Si 0.92 -0.02 -3.41", "O -1.99 3.41 -1.40", "O -2.79 1.07 -1.87", "O 0.13 -0.55 -4.72", "O 1.89 -1.24 -2.93", "O 1.91 1.19 -3.84", "O -2.62 2.37 -4.37", "Si 2.80 -2.15 -1.94", "O 4.05 -1.15 -1.46", "O 1.64 -2.89 -1.00", "Si -3.35 4.18 -1.74", "O -2.43 -0.26 -4.24", "Si -0.21 3.56 -4.30", "Si -4.41 1.44 -2.04", "O -3.07 -3.74 -0.78", "O -0.70 -4.57 -1.23", "O -4.52 2.99 -1.47", "Si -1.34 -1.12 -5.08", "Si 0.90 -4.33 -1.40", "Si -3.39 0.97 -4.64"]}, "run_times": ["the ground state of a slab in VASP, in PBEsol and then r²SCAN and then HSE06, with its answer to a field (100 atoms): 934 s on 16 vCPUs (AMD EPYC).", "a core hole of a slab in VASP, in PBEsol and then r²SCAN and then HSE06, 5 runs (100 atoms): 451 to 805 s each on 16 vCPUs (AMD EPYC, Intel Xeon).", "a core hole of a slab in VASP, in r²SCAN and then HSE06 (100 atoms): 1,093 s on 16 vCPUs (AMD EPYC)."]}